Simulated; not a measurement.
{"material": "amorphous Si₇₁Al₂₉ oxynitride with 5% N", "family": "silicate glasses and oxynitrides", "design": {"base": "Si", "second": "Al", "second_percent": 29, "third": null, "third_percent": 0, "fourth": null, "fourth_percent": 0, "nitrogen": 5}, "nominal_atomic_percent": {"Al": 10.32, "N": 3.22, "O": 61.19, "Si": 25.27}, "method": "One cell of this glass, which learned potentials quenched from the melt and DFT then relaxed. One cell's values scatter about the glass's. Springs kept the hot anions from pairing. So fast a quench leaves more disorder than a real glass has, and the composition may really crystallise or unmix. VASP then calculated the cells in r²SCAN+rVV10 at one k-point, without spin. A cell counts as relaxed if no force is over 0.15 eV/Å. A learned potential proposes how the ions follow a strain or a field, and directions in which it slides are pinned. That can leave one cell's modulus a fifth too high. The moduli are Voigt's averages, an upper bound. Neighbours are counted within 1.32 times the cation's usual distance to its three nearest anions, and their means are over the cations. The mean bond length averages each kind of bond's median. The formation energy is from the elements' crystals and molecules, whose runs had their own cutoff and k-meshes, with no correction. The electrons' responses are plain r²SCAN's. The spectrum is of independent electrons on a finer mesh, with the empty bands raised by HSE06's shift. Tauc's line is fitted where α is 30,000 to 200,000 per cm, and no gap is given where it ends well below the cells' lowest transitions. The index is at 633 nm, from ε∞ in a finite field, with that spectrum's dispersion.", "check_against_measurements": {"summary": "Against measurements on dense films and bulk glasses of oxides and oxynitrides, this method's mean error, and its root-mean-square error in a change, were: density 1% low and 5% (45 cases); Young's modulus 18% low and 21% (29 cases); index 1% high and 3% (34 cases); dielectric constant κ 3% low and 37% (76 cases); Tauc gap 13% low and 23% (31 cases, and 1 with no value). Over amorphous materials of all sorts, they were 1% high and 2% for 50 bond lengths, and 1% high and 13% for 53 coordination numbers. No formation energy or thermal conductivity was compared.", "properties": {"density": {"bar": "met", "least_change_taken_as_resolved": "12%"}, "Young's modulus": {"bar": "missed, with an error in a change of 21% (23% among films), against a bar of 11% and 64% for predicting no change", "least_change_taken_as_resolved": "26%"}, "refractive index": {"bar": "missed, with an error in a change of 4.1% among films, against a bar of 3.5% and 19% for predicting no change", "least_change_taken_as_resolved": "7%"}, "dielectric constant κ": {"bar": "missed, with an error in a change of 37% (45% among films), against a bar of 15% and 90% for predicting no change", "least_change_taken_as_resolved": "57%"}, "Tauc gap": {"bar": "missed, with an error in a change of 23%, against a bar of 9% and 39% for predicting no change", "least_change_taken_as_resolved": "26%"}, "mean bond length": {"bar": "missed, with an error in a change of 2.7% among films, against a bar of 2% and 22% for predicting no change", "least_change_taken_as_resolved": "4%"}, "mean coordination number": {"bar": "missed, with an error in a change of 13% (15% among films), against a bar of 10% and 69% for predicting no change", "least_change_taken_as_resolved": "17%"}}}, "atoms_in_the_cell": {"Al": 11, "N": 3, "O": 62, "Si": 25}, "density_g_per_cm3": 2.465, "mean_coordination": 3.944, "mean_bond_length_angstrom": 1.664, "formation_energy_ev_per_atom": -2.883, "failures": ["It gave no elastic constants. They came out unstable, which this method's noise can cause."], "structure_from_the_learned_potential": {"cubic_cell_side_angstrom": 11.174, "positions_angstrom": {"Al": [[0.764, 1.477, 10.312], [3.611, 3.694, 6.767], [11.049, 4.013, 9.564], [0.483, 10.798, 6.231], [1.094, 10.021, 0.916], [6.412, 3.307, 1.612], [5.785, 0.786, 2.213], [5.711, 3.029, 4.524], [3.495, 9.729, 5.942], [4.462, 7.854, 3.347], [4.701, 9.307, 8.389]], "N": [[1.96, 10.485, 5.294], [4.483, 0.412, 0.984], [1.699, 0.509, 0.405]], "O": [[0.862, 2.667, 8.818], [8.02, 6.476, 8.729], [1.545, 7.567, 0.123], [8.067, 6.714, 4.676], [2.731, 7.04, 9.031], [2.789, 5.314, 0.61], [10.691, 5.37, 4.455], [2.921, 2.729, 1.276], [7.203, 1.662, 1.366], [4.313, 10.767, 7.236], [8.39, 9.081, 3.766], [5.748, 6.212, 9.353], [6.406, 6.122, 6.595], [7.627, 4.366, 2.166], [7.646, 5.661, 0.014], [0.576, 3.861, 2.53], [1.551, 9.626, 2.544], [3.93, 8.294, 7.092], [6.429, 10.831, 3.332], [7.207, 8.182, 10.75], [6.615, 0.677, 7.68], [4.281, 3.91, 5.119], [6.828, 4.323, 4.656], [10.789, 9.574, 0.192], [9.198, 0.439, 0.289], [1.647, 7.374, 6.651], [0.08, 3.042, 11.097], [1.186, 6.401, 2.485], [4.637, 2.472, 7.408], [8.765, 4.793, 6.325], [2.845, 0.638, 2.998], [2.027, 4.912, 4.476], [5.49, 2.434, 2.902], [6.987, 4.097, 8.057], [3.515, 7.576, 1.918], [0.317, 7.957, 8.882], [10.932, 9.334, 6.741], [8.913, 0.306, 2.96], [5.177, 3.899, 0.556], [8.78, 9.897, 9.538], [8.495, 2.218, 6.853], [8.515, 6.936, 2.163], [3.5, 5.413, 7.156], [4.095, 9.721, 9.965], [6.291, 1.687, 5.364], [2.191, 2.782, 6.541], [9.676, 2.459, 1.897], [6.408, 9.14, 8.473], [10.422, 6.659, 6.781], [0.07, 1.216, 6.684], [11.11, 3.978, 6.73], [6.479, 10.657, 10.682], [9.928, 4.98, 1.049], [9.49, 3.802, 8.84], [4.065, 6.62, 4.539], [4.68, 0.985, 9.477], [3.844, 9.412, 4.136], [6.163, 7.802, 3.117], [10.896, 0.335, 9.54], [4.026, 4.719, 2.726], [8.139, 11.093, 5.473], [0.627, 5.522, 9.726]], "Si": [[8.473, 3.605, 7.648], [7.408, 1.104, 6.325], [7.233, 9.521, 9.803], [0.203, 7.891, 7.258], [7.4, 5.52, 5.46], [7.164, 6.724, 10.123], [7.913, 10.613, 3.91], [2.996, 6.897, 7.436], [2.448, 10.367, 3.667], [6.693, 5.707, 8.119], [4.873, 10.999, 10.624], [3.613, 5.131, 4.22], [5.036, 1.028, 7.906], [3.741, 4.134, 1.227], [10.391, 5.245, 6.035], [9.938, 10.582, 10.439], [8.759, 1.178, 1.616], [2.315, 6.721, 1.325], [10.669, 3.581, 1.374], [2.965, 1.097, 1.39], [0.806, 5.17, 3.462], [7.722, 7.663, 3.383], [8.423, 5.515, 1.412], [1.277, 6.982, 9.778], [0.761, 2.588, 7.137]]}}, "structure_relaxed_by_dft": {"cubic_cell_side_angstrom": 11.104, "positions_angstrom": {"Al": [[0.8, 1.446, 10.225], [3.575, 3.676, 6.725], [11.017, 3.996, 9.52], [0.419, 10.748, 6.156], [1.11, 9.836, 0.841], [6.378, 3.275, 1.598], [5.758, 0.76, 2.217], [5.662, 2.98, 4.508], [3.46, 9.691, 5.888], [4.482, 7.834, 3.329], [4.652, 9.231, 8.326]], "N": [[1.909, 10.403, 5.251], [4.459, 0.383, 1.003], [1.7, 0.43, 0.362]], "O": [[0.895, 2.661, 8.748], [7.959, 6.439, 8.673], [1.556, 7.621, 0.141], [8.025, 6.655, 4.679], [2.707, 7.043, 8.979], [2.756, 5.309, 0.581], [10.599, 5.366, 4.425], [2.881, 2.7, 1.21], [7.174, 1.637, 1.367], [4.257, 10.706, 7.192], [8.411, 9.009, 3.772], [5.684, 6.19, 9.324], [6.316, 6.044, 6.563], [7.598, 4.326, 2.162], [7.594, 5.636, 0.027], [0.613, 3.854, 2.537], [1.551, 9.52, 2.495], [3.878, 8.249, 7.019], [6.416, 10.736, 3.328], [7.184, 8.167, 10.688], [6.559, 0.657, 7.682], [4.258, 3.891, 5.093], [6.797, 4.254, 4.624], [10.698, 9.475, 0.135], [9.168, 0.447, 0.258], [1.585, 7.33, 6.606], [0.146, 3.006, 11.031], [1.183, 6.401, 2.469], [4.608, 2.485, 7.392], [8.69, 4.745, 6.318], [2.778, 0.649, 2.977], [2.013, 4.952, 4.496], [5.445, 2.404, 2.882], [6.93, 4.049, 8.064], [3.55, 7.542, 1.897], [0.294, 7.965, 8.839], [10.795, 9.297, 6.679], [8.895, 0.294, 2.95], [5.148, 3.882, 0.546], [8.725, 9.865, 9.403], [8.441, 2.186, 6.84], [8.541, 6.878, 2.171], [3.445, 5.379, 7.126], [4.07, 9.617, 9.914], [6.229, 1.637, 5.357], [2.18, 2.74, 6.441], [9.663, 2.43, 1.901], [6.357, 9.051, 8.385], [10.294, 6.631, 6.774], [0.022, 1.237, 6.602], [11.055, 3.99, 6.703], [6.441, 10.624, 10.569], [9.897, 4.928, 1.008], [9.448, 3.762, 8.824], [4.096, 6.593, 4.514], [4.571, 0.973, 9.435], [3.829, 9.372, 4.102], [6.178, 7.758, 3.084], [10.857, 0.332, 9.419], [3.952, 4.684, 2.701], [8.113, 11.004, 5.472], [0.619, 5.53, 9.7]], "Si": [[8.417, 3.568, 7.643], [7.358, 1.071, 6.323], [7.191, 9.48, 9.698], [0.146, 7.867, 7.217], [7.336, 5.458, 5.44], [7.113, 6.706, 10.074], [7.902, 10.531, 3.906], [2.945, 6.869, 7.379], [2.403, 10.294, 3.629], [6.62, 5.658, 8.092], [4.824, 10.917, 10.57], [3.6, 5.116, 4.203], [4.974, 1.028, 7.875], [3.696, 4.107, 1.193], [10.3, 5.231, 6.007], [9.889, 10.519, 10.32], [8.735, 1.16, 1.6], [2.324, 6.717, 1.323], [10.656, 3.546, 1.368], [2.924, 1.061, 1.363], [0.805, 5.178, 3.459], [7.73, 7.603, 3.377], [8.402, 5.469, 1.403], [1.256, 6.996, 9.731], [0.756, 2.581, 7.07]]}}, "run_times": ["melt and quench on the learned potential PET-MAD-S 1.6 (with VASP's single points, to correct its pressure), 6 runs (96 to 104 atoms): 5,359 to 6,690 s each on 4 vCPUs (AMD EPYC).", "r²SCAN+rVV10 relaxation in VASP, 6 runs (96 to 104 atoms): 336 to 793 s each on 16 vCPUs (AMD EPYC).", "r²SCAN response to a field in VASP, 4 runs (96 to 104 atoms): 1,276 to 1,580 s each on 16 vCPUs (AMD EPYC).", "r²SCAN response to a field in VASP (again, by damped steps, as the Born charges had missed their sum rule), 2 runs (101 atoms): 1,974 to 2,519 s each on 16 vCPUs (AMD EPYC).", "r²SCAN+rVV10 force constants in VASP, 4 runs (96 to 104 atoms): 388 to 665 s each on 16 vCPUs (AMD EPYC, Intel Xeon).", "r²SCAN+rVV10 elastic constants in VASP, 5 runs (96 to 104 atoms): 566 to 1,041 s each on 16 vCPUs (AMD EPYC, Intel Xeon).", "HSE06 levels in VASP, 4 runs (96 to 104 atoms): 95 to 304 s each on 16 vCPUs (AMD EPYC, Intel Xeon).", "r²SCAN optical spectrum in VASP, 4 runs (96 to 104 atoms): 477 to 867 s each on 16 vCPUs (AMD EPYC).", "r²SCAN+rVV10 elastic constants in VASP, with no result: 765 s on 16 vCPUs (AMD EPYC)."]}